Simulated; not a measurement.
{"formula": "Zr3Ru4Zn", "space_group": "P4/mmm", "property": "plasma frequency and Fermi velocity", "method": {"name": "r²SCAN", "program": "The DFT code and BoltzTraP2 26.3.1", "known_error": "In our tests on 28 metals, its plasma frequencies missed the measured ones by 13% in the median and were mostly too high, most of all in the magnets Fe and FeSn, at 1.7 and 2.6 times the measured."}, "notes": ["BoltzTraP2 interpolated the bands from 396 irreducible k-points. The sums over the Fermi surface are at 300 K, without spin–orbit coupling. The plasma frequency is Drude's, unscreened. All electrons are taken to have one mean free path λ, which isn't calculated. Correlations that make electrons heavier are left out."], "structure": {"cell": {"a": 3.237, "c": 12.462}, "sites": [["Zr", "1a", 0, 0, 0], ["Zr", "2g", 0, 0, 0.2661], ["Ru", "2h", 0.5, 0.5, 0.1292], ["Ru", "2h", 0.5, 0.5, 0.388], ["Zn", "1b", 0, 0, 0.5]], "relaxed_in": "r²SCAN", "starting_structure": "a calculated one from the Alexandria database"}, "values": {"plasma_frequency_eV": 4.92, "rms_fermi_velocity_1e5_m_per_s": 6.23, "resistivity_times_mean_free_path_1e-16_ohm_m2": 13.4, "lowest_plasma_frequency_eV": 4.33, "highest_plasma_frequency_eV": 5.19, "resistivity_times_mean_free_path_along_best_axis_1e-16_ohm_m2": 12.1, "resistivity_times_mean_free_path_along_worst_axis_1e-16_ohm_m2": 17.1}, "ground_state": {"method": "r²SCAN", "program": "dft", "energy_above_hull_meV_per_atom": 22, "magnetic_order": "none"}, "notes_on_the_results": {"notes": ["The plasma frequency is 5.19 eV in the ab plane and 4.33 along c, with a root mean square of 4.92. On their own k-mesh, these sums have 0.39 states per eV and atom at the Fermi level.", "The resistivity times λ is 12.1 × 10⁻¹⁶ Ω m² in the ab plane and 17.1 along c, with a harmonic mean of 13.4.", "The remaining notes are on the crystal's structure and ground state.", "Another structure of this formula, one built by analogy with a form of Zr₃Ru₄In, in space group R-3m, lies 20 meV per atom below the crystal."]}, "run_times": {"this_property": ["r²SCAN single point with band energies, 2 runs (8 atoms, 324 k-points): 9 s (bands at 72 k-points) and 11 s (bands at 164 k-points) on 4 vCPUs (AMD EPYC).", "r²SCAN single point with band energies, 3 runs (8 atoms, 324 k-points): from 11 s to 13 s (both of those: bands at 320 k-points) on 16 vCPUs, summing to 35 s.", "BoltzTraP2, band interpolation and Boltzmann transport, 3 runs (8 atoms, 8 bands): from 7 s (72 irreducible k-points) to 10 s (396 irreducible k-points) on 4 vCPUs (AMD EPYC), summing to 26 s.", "Together these used 12 vCPU-minutes."]}}